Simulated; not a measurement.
{"formula": "SrAlGe", "space_group": "P-6m2", "property": "vacancy", "of": {"defect": "Al vacancy", "charge": 0}, "method": {"name": "r²SCAN supercell, relaxed in a fixed cell", "program": "dft", "known_error": "In 25 pure metals the vacancy's energy was 0.3 eV from the measured one on average and up to 1.1 eV off; no alloy or metallic compound was checked, and of magnetic compounds only two oxides, whose O vacancies were 0.3 and 0.9 eV too high."}, "notes": ["It is in a supercell of 54 atoms that repeats every 9.5 Å.", "Its cell was run without spin, so no moment was looked for.", "In the compound the chemical potential of Al is at most its element's, and wherever it is lower, the vacancy costs less by as much."], "structure": {"cell": {"a": 4.298, "c": 4.772}, "sites": [["Sr", "1a", 0, 0, 0], ["Al", "1d", "1/3", "2/3", 0.5], ["Ge", "1f", "2/3", "1/3", 0.5]], "relaxed_in": "r²SCAN", "starting_structure": "a calculated one from the Materials Project"}, "values": {"formation_energy_with_its_atom_put_in_its_element_eV": 0.44, "the_same_with_no_atom_moved_eV": 0.78, "element_as": "fcc Al (space group Fm-3m)", "change_of_net_moment_muB": null}, "ground_state": {"method": "r²SCAN", "program": "dft", "energy_above_hull_meV_per_atom": 0, "magnetic_order": "none"}, "notes_on_the_results": {"notes": ["Relaxing moves the nearest atoms: 3 Ge by 0.09 Å inwards.", "A learned potential (PET-OMat) gave DFT its first guess, and found no other low minimum by pushing the atoms around this vacancy."]}, "run_times": {"this_property": ["The learned potential PET-OMat, relaxations of a supercell with a vacancy (53 atoms, 1 defect position): 35 s on 16 vCPUs (Intel Xeon).", "r²SCAN relaxation in a fixed cell, 2 runs (3×3×3 k-mesh): 34 s (54 atoms, 4 steps) and 35 s (53 atoms, 5 steps) on 16 vCPUs (AMD EPYC).", "r²SCAN single point, 2 runs (3 atoms): 5 s (486 k-points) and 8 s (2,700 k-points) on 4 vCPUs (AMD EPYC).", "r²SCAN single point, 2 runs (53 atoms): 24 s (3×3×3 k-mesh) and 78 s (150 k-points) on 16 vCPUs (AMD EPYC).", "Together these used 56 vCPU-minutes.", "Its runs, timed or not, include those on the perfect crystal, but not any shared ones behind its element's energy."]}}